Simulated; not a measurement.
{"formula": "Ba2CuGe2O7", "space_group": "P-42_1m", "property": "relaxed structure and formation energy", "method": {"name": "r²SCAN", "program": "dft", "known_error": "On oxides and halides in our tests, it missed measured formation enthalpies by 0.07 eV per atom and volumes by 1% on average. Its competing phases and elements may have used one too. Put on one zero, their energies agreed within 0.13 meV per atom in nine of ten, but about one magnetic run in fifty ended in another state."}, "notes": ["A learned potential took the relaxation's first steps, and DFT finished it. No distortion of lower symmetry was looked for, except any that an order of spins or orbitals brings, so the crystal may be unstable against one.", "The hull is built from a list of measured and predicted phases of these elements, in the same method. Most of those were relaxed by a learned potential and then loosely by DFT, which in a few left the potential's cell as it was.", "In our tests the cohesive energies of 22 transition metals missed by 0.4 eV per atom on average, and a compound carries its elements' errors in proportion.", "A label such as O1 counts that element's sites, in the structure's order.", "The formation energy is relative to bcc Ba, fcc Cu, diamond Ge and O₂ molecules.", "Our list of phases has no other structure of this formula, so none was compared.", "r²SCAN can choose the wrong magnetic order, or give one to a crystal that really has none."], "caution": "Some of these results are doubtful; see the notes after them.", "values": {"formation_energy_eV_per_atom": -2.184, "energy_above_hull_meV_per_atom": 29, "cohesive_energy_eV_per_atom": 5.15, "band_gap_eV": 1.43, "gap_is_direct": true, "least_direct_gap_eV": 1.43, "density_g_per_cm3": 5.04, "volume_Å3_per_atom": 16.36, "magnetic_order": "antiferromagnetic", "kind_of_order_is_decided_in_this_method": true, "net_moment_μB_per_formula_unit": 0.0, "dimensions_of_bonding": 3, "is_polar": false, "nearest_neighbours_Å": {"Ge–O": 1.72, "Cu–O": 1.94, "Ba–O": 2.67}, "neighbours": {"Ba": "8 O at 2.67 to 3.08 Å", "Cu": "4 O at 1.94 Å [CuO₄ tetrahedron, angles 102 to 125°]", "Ge": "4 O (1 at 1.72, 2 at 1.75 and 1 at 1.80 Å) [GeO₄ tetrahedron, angles 102 to 117°]", "O1": "2 Ge at 1.80 Å (135° apart) and 2 Ba at 2.79 Å", "O2": "1 Ge at 1.72 Å and 3 Ba (1 at 2.67 and 2 at 2.78 Å)", "O3": "1 Ge at 1.75 Å, 1 Cu at 1.94 Å (Ge–O–Cu 126°) and 2 Ba at 2.79 and 3.08 Å"}, "shortest_distances_of_other_pairs_Å": {"Cu–Ge": 3.3, "Ge–Ge": 3.33, "Ba–Ge": 3.46}, "lowest_mixture_of_other_formulas": [{"formula": "BaGeO3", "space_group": "C2/c", "share_of_atoms": 0.833, "formation_energy_eV_per_atom": -2.502, "structure_is_from": "OQMD"}, {"formula": "CuO", "space_group": "C2/c", "share_of_atoms": 0.167, "formation_energy_eV_per_atom": -0.771, "structure_is_from": "the Materials Project"}], "energy_above_that_mixture_meV_per_atom": 29}, "structure": {"cell": {"a": 8.513, "c": 5.418}, "sites": [["Ba", "4e", 0.1664, 0.6664, 0.4922], ["Cu", "2a", 0, 0, 0], ["Ge", "4e", 0.3615, 0.8615, 0.0226], ["O", "2c", 0, 0.5, 0.8497], ["O", "4e", 0.3667, 0.8667, 0.7045], ["O", "8f", 0.0816, 0.1856, 0.8355]], "relaxed_in": "r²SCAN", "before_relaxation": {"source": "a calculated one from the Materials Project", "space_group": "P-42_1m", "cell": {"a": 8.607, "c": 5.509}, "sites": [["Ba", "4e", 0.166, 0.666, 0.4908], ["Cu", "2a", 0, 0, 0], ["Ge", "4e", 0.3611, 0.8611, 0.0237], ["O", "2c", 0, 0.5, 0.8471], ["O", "4e", 0.3655, 0.8655, 0.7076], ["O", "8f", 0.0821, 0.1852, 0.8331]]}}, "measured": ["The measured magnetic order is antiferromagnetic, in an incommensurate cycloid, at 1.55 K, by neutron diffraction, on a single crystal (Mühlbauer et al., arXiv:1710.04982, 2017).", "The measured Néel temperature is 3.2 K (quoted by Zheludev et al., arXiv:cond-mat/9707166, 1997).", "A real order can be non-collinear, or repeat over a longer distance than any of the few arrangements that are calculated."], "notes_on_the_results": {"notes": ["Through its 8 O, Ba shares a face with 1 Ba, edges with 4 Ba and 3 Ge, and corners with 4 Cu and 3 Ge. Through its 4 O, Cu shares corners with 8 Ba and 4 Ge. Through its 4 O, Ge shares edges with 3 Ba, and corners with 3 Ba, 2 Cu and 1 Ge (Ge–O–Ge 135°).", "The relaxed crystal is itself among the listed phases, one from the Materials Project, and the Materials Project or the COD lists a sample in its space group.", "In rougher runs, whose k-points may differ, another magnetic order lies only 2.7 meV per Cu above the one that is given, and has a gap in r²SCAN that is about 0.3 eV narrower.", "The band gap is direct, at Γ. The conduction bands are as low at a point near k = (0, 0, 0.17), to within 0.01 eV. Here k is in the reciprocal axes of the conventional cell.", "Without a U, the gap in r²SCAN of a compound with moments on an open d shell can be several times too narrow."]}, "run_times": {"relaxation_and_ground_state": ["The learned potential PET-MAD, first guess at the structure, which DFT may not use (24 atoms): 11 s on 4 vCPUs (AMD EPYC).", "r²SCAN single point, 5 runs (24 atoms): from 22 s (24 k-points, light settings) to 46 s (32 k-points, spin-polarised, light settings) on 4 vCPUs, summing to 2.4 min.", "r²SCAN single point, 6 runs (spin-polarised): from 13 s (48 atoms, 16 k-points, light settings) to 27 s (24 atoms, 90 k-points) on 16 vCPUs, summing to 1.9 min.", "r²SCAN relaxation (24 atoms, 24 k-points, spin-polarised, 5 steps): 19 s on 16 vCPUs (AMD EPYC).", "r²SCAN single point with band energies, 3 runs (24 atoms, 90 k-points, spin-polarised): from 28 s (bands at 5 k-points) to 40 s (bands at 27 k-points) on 16 vCPUs (AMD EPYC), summing to 1.7 min.", "Together these used 74 vCPU-minutes."]}}